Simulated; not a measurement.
{"formula": "BaS", "space_group": "Fm-3m", "property": "relaxed structure and ground state", "method": {"name": "PBE+D3", "program": "dft", "in_general": "The crystal is relaxed with density functional theory in a plane-wave PAW code, using PBE+D3, with spin. That is PBE, a GGA functional, with the D3(BJ) correction for dispersion forces. DFT starts from a learned potential's guess (PET-MAD or PET-OMat) where that lies near the starting structure, and from the starting structure too where the guess goes far. A few collinear magnetic orders are tried wherever a moment survives, and the relaxation keeps the starting symmetry unless such an order lowers it. All this is at 0 K, for perfectly ordered crystals, without zero-point energy, spin–orbit coupling or a Hubbard U."}, "values": {"volume_Å3_per_atom": 32.16, "density_g_per_cm3": 4.37, "formation_energy_eV_per_atom": -2.209, "band_gap_eV": 2.19, "least_direct_gap_eV": 2.28, "magnetic_order": "none"}, "structure": {"cell": {"a": 6.36}, "sites": [["Ba", "4a", 0, 0, 0], ["S", "4b", 0.5, 0.5, 0.5]], "relaxed_in": "PBE+D3", "starting_structure": "a measured one from the Crystallography Open Database", "before_relaxation": {"space_group": "Fm-3m", "cell": {"a": 6.388}, "sites": [["Ba", "4a", 0, 0, 0], ["S", "4b", 0.5, 0.5, 0.5]]}}, "measured": ["Measured at an unlisted temperature: a = 6.388 Å (Wyckoff, Crystal Structures, volume 1, 1963; COD 9008600). The relaxed volume is 1.3% smaller."], "notes_on_the_results": {"notes": ["Relaxed BaS: space group Fm-3m, 2 atoms in the primitive cell, 32.16 Å³ per atom, 4.37 g/cm³", "Neighbours: Ba has 6 S at 3.18 Å [BaS₆ octahedron]. S has 6 Ba at 3.18 Å.", "Formation energy: −2.209 eV per atom, from bcc Ba (space group Im-3m) and orthorhombic S₈ (space group Fddd).", "Magnetism: no moments survive from a start with parallel spins.", "Band gap (PBE+D3): 2.19 eV, indirect, from Γ to X. The least direct gap is 2.28 eV, at X."]}, "run_times": {"this_calculation": ["PBE+D3 single point, 2 runs (2 atoms): 1 s (5×5×5 k-mesh, spin-polarised) and 2 s (9×9×9 k-mesh) on 4 vCPUs (Intel Xeon).", "PBE+D3 relaxation (2 atoms, 5×5×5 k-mesh, 4 steps): 2 s on 4 vCPUs (Intel Xeon).", "PBE+D3 single point with band energies, 3 runs (2 atoms, 5×5×5 k-mesh): from 1 s (bands at 12 k-points) to 2 s (bands at 48 k-points) on 4 vCPUs (Intel Xeon), summing to 4 s.", "s-dftd3, D3 dispersion energies at several volumes (2 atoms): 1 s on 4 vCPUs (AMD EPYC).", "Together these used 40 vCPU-seconds."]}}